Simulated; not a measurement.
{"formula": "Pd2HfAl", "space_group": "Fm-3m", "property": "relaxed structure and ground state", "method": {"name": "r²SCAN0", "program": "dft", "in_general": "The crystal is relaxed with density functional theory in a plane-wave PAW code, using r²SCAN0, a hybrid of r²SCAN with a quarter of exact exchange, with spin. DFT starts from a learned potential's guess (PET-MAD or PET-OMat) where that lies near the starting structure, and from the starting structure too where the guess goes far. A few collinear magnetic orders are tried wherever a moment survives, and the relaxation keeps the starting symmetry unless such an order lowers it. All this is at 0 K, for perfectly ordered crystals, without zero-point energy, spin–orbit coupling, a Hubbard U or long-range dispersion forces. Here r²SCAN relaxes each crystal first and searches its magnetic orders. r²SCAN0 then relaxes it again on a coarser k-mesh, and its energy is corrected to the usual mesh by the change that r²SCAN shows between the two. In HSE06, where we tested it, that leaves an error of about 2 meV per atom in an insulator, and up to 20 in a metal. Where both functionals give a crystal no moments and a gap of over 0.15 eV, and r²SCAN shows that the coarser mesh displaces its structure, that is corrected in the same way."}, "notes": ["r²SCAN0 began from r²SCAN's result, and ran on a coarser k-mesh. Its energy is corrected to the usual mesh by the change that r²SCAN shows between the two, which in a metal leaves it uncertain by 5 to 20 meV per atom."], "values": {"volume_Å3_per_atom": 16.14, "density_g_per_cm3": 10.76, "formation_energy_eV_per_atom": -0.982, "band_gap_eV": 0.0, "magnetic_order": "none"}, "structure": {"cell": {"a": 6.368}, "sites": [["Pd", "8c", 0.25, 0.25, 0.25], ["Hf", "4a", 0, 0, 0], ["Al", "4b", 0.5, 0.5, 0.5]], "relaxed_in": "r²SCAN0", "starting_structure": "a calculated one from the Materials Project", "before_relaxation": {"space_group": "Fm-3m", "cell": {"a": 6.379}, "sites": [["Pd", "8c", 0.25, 0.25, 0.25], ["Hf", "4a", 0, 0, 0], ["Al", "4b", 0.5, 0.5, 0.5]]}}, "notes_on_the_results": {"notes": ["Relaxed Pd₂HfAl: space group Fm-3m, 4 atoms in the primitive cell, 16.14 Å³ per atom, 10.76 g/cm³", "Neighbours: Pd has 4 Hf at 2.76 Å, 4 Al at 2.76 Å and 6 Pd at 3.18 Å. Hf has 8 Pd at 2.76 Å and 6 Al at 3.18 Å. Al has 8 Pd at 2.76 Å and 6 Hf at 3.18 Å.", "Formation energy: −0.982 eV per atom, from fcc Pd (space group Fm-3m, ferromagnetic in the lowest state that our search found in r²SCAN0, unlike the real metal), hcp Hf (space group P6_3/mmc) and fcc Al (space group Fm-3m).", "Magnetism: no moments. No lower state with moments came from a search in r²SCAN, or from a start with high spins in r²SCAN0.", "r²SCAN had relaxed the crystal to 16.28 Å³ per atom.", "Band gap (r²SCAN0): none, so it is a metal."]}, "run_times": {"this_calculation": ["r²SCAN single point, 9 runs: from 3 s (4 atoms, 5×5×5 k-mesh, spin-polarised) to 9 s (8 atoms, 256 k-points, spin-polarised, light settings) on 4 vCPUs, summing to 51 s.", "r²SCAN relaxation, 2 runs (4 atoms, 4 steps): 6 s (8×8×8 k-mesh) and 9 s (15×15×15 k-mesh) on 4 vCPUs (AMD EPYC).", "r²SCAN0 single point, 3 runs (4 atoms, 7×7×7 k-mesh): from 51 s to 2.6 min (spin-polarised) on 16 vCPUs (AMD EPYC), summing to 4.8 min.", "r²SCAN0 relaxation (4 atoms, 7×7×7 k-mesh, 4 steps): 91 s on 16 vCPUs (AMD EPYC).", "Together these used 1.8 vCPU-hours."]}}